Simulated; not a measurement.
{"formula": "C", "space_group": "Fd-3m", "property": "the optical frequencies, with the atoms that move in each", "method": {"name": "lattice dynamics at Γ, starting from the crystal as relaxed in LAK", "program": "VASP 6.6.1", "run_in": "LAK", "as_run": ["VASP calculated the vibrations at Γ from displacements in LAK, for the relaxed crystal."], "in_general": "The harmonic frequencies at the zone centre of the primitive cell are calculated in the ground state's own method and magnetic order, for a metal or an insulator. They leave out the longitudinal shift, anharmonicity and the rest of the zone, so they can't show that a crystal is stable. Against 15 or more crystals' measurements, r²SCAN's and HSE06's highest frequency was typically 2 or 3% off, more if soft. Our DFT code gives the force constants, or VASP the forces on displaced atoms, from which our own scripts take them. The scripts impose the crystal's symmetry and the acoustic sum rule, and find the modes."}, "notes": ["VASP calculated the vibrations at Γ from displacements in LAK, for the relaxed crystal."], "structure": {"origin_choice": 2, "cell": {"a": 3.573}, "sites": [["C", "8a", 0.125, 0.125, 0.125]], "relaxed_in": "LAK", "starting_structure": "a measured one from the Crystallography Open Database"}, "values": {"lowest_optical_vibration_at_Γ_in_cm⁻¹": 1342, "highest_vibration_at_Γ_without_the_longitudinal_shift_in_cm⁻¹": 1342}, "notes_on_the_results": {"notes": ["Optical vibrations at Γ in cm⁻¹: 1342 (×3).", "The root mean square of all the frequencies at Γ, with the three acoustic ones as zero, is 949 cm⁻¹."]}, "run_times": {"this_calculation": ["VASP, LAK forces in one displaced cell for Γ phonons, 2 runs (2 atoms, 9×9×9 k-mesh): 13 to 15 s each on 16 vCPUs (AMD EPYC)."]}}